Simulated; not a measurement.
{"formula": "Sn(SeO3)2", "space_group": "P2_1/c", "property": "vacancy", "of": {"defect": "Se vacancy", "charge": 0}, "method": {"name": "r²SCAN supercell, relaxed in a fixed cell", "program": "dft", "known_error": "In 25 pure metals the vacancy's energy was 0.3 eV from the measured one on average and up to 1.1 eV off, and five vacancies other than O's in compounds with a gap were 0.2 to 1.1 eV too low; no alloy or metallic compound was checked, and of magnetic compounds only two oxides, whose O vacancies were 0.3 and 0.9 eV too high."}, "notes": ["It is in a supercell of 108 atoms that repeats every 12.9 Å.", "In the compound the chemical potential of Se is at most its element's, and wherever it is lower, the vacancy costs less by as much.", "Only the neutral defect was calculated, though in a crystal with a gap a charged one may cost less.", "The values leave out spin–orbit coupling.", "The remaining notes are on the crystal's structure and ground state.", "The gap in r²SCAN is typically 20 to 30% too narrow, by our tests."], "caution": "Some of these results are doubtful; see the notes after them.", "structure": {"cell": {"a": 4.811, "b": 8.594, "c": 7.036, "beta": 111.43}, "sites": [["Sn", "2a", 0, 0, 0], ["Se", "4e", 0.3616, 0.1509, 0.6883], ["O", "4e", 0.0827, 0.0646, 0.7433], ["O", "4e", 0.2782, 0.1567, 0.1984], ["O", "4e", 0.3493, 0.6538, 0.5794]], "relaxed_in": "r²SCAN", "starting_structure": "a calculated one from the Materials Project"}, "values": {"formation_energy_with_its_atom_put_in_its_element_eV": 5.63, "element_as": "trigonal Se (space group P3_121)", "change_of_net_moment_muB": 0.0}, "ground_state": {"method": "r²SCAN", "program": "dft", "energy_above_hull_meV_per_atom": 0, "magnetic_order": "none"}, "notes_on_the_results": {"notes": ["With no atom moved, it would take 11.51 eV in a run without spin, and perhaps far less with spin.", "Relaxing moves the nearest atoms: 3 O by between 1.26 Å inwards and 0.04 Å outwards. That counts only the distance from the site, and the whole move is up to 1.82 Å. The distances that shorten by 0.4 Å or more, to under 3.6 Å, are 1 O–O from 2.67 to 1.41 Å, 1 O–O from 2.50 to 1.43 Å, 1 O–Sn from 3.62 to 3.00 Å, 1 O–Sn from 4.54 to 3.04 Å, 1 O–Se from 3.32 to 2.88 Å, 1 O–Sn from 4.13 to 3.50 Å and 4 more, which may include new bonds.", "The crystal's gap in r²SCAN is 4.00 eV, and the vacancy leaves 2.0 electrons in it, about 1.4 eV above the valence band, and 2.0 empty states in it, about 3.6 eV above the valence band.", "A learned potential (PET-OMat) gave DFT its first guess. It also pushed the atoms around this vacancy to look for other minima, and the lowest that it reached in that way led DFT to a higher form. Six further starting structures for DFT had a new bond between two of the vacancy's anions, or one anion moved into the empty site. One of the first kind gave the lowest form. Also relaxed: the same site from a starting structure with an anion in the empty site, 0.07 eV higher (its largest move is O's 1.50 Å, its shortest new contact is O–O at 1.42 Å and its highest filled level lies about 1.5 eV above the valence band); the same site from a pushed guess, 0.27 eV higher (its largest move is O's 2.00 Å, its shortest new contact is O–O at 1.42 Å and its highest filled level lies about 2.0 eV above the valence band); the same site from its first guess, 0.31 eV higher (its largest move is O's 1.80 Å, its shortest new contact is O–O at 1.43 Å and its highest filled level lies about 1.9 eV above the valence band)."]}, "run_times": {"this_property": ["The learned potential PET-OMat, relaxations of a supercell with a vacancy (107 atoms, 1 defect position): 9.2 min on 16 vCPUs (AMD EPYC).", "r²SCAN relaxation in a fixed cell, 10 runs (4 k-points): from 67 s (108 atoms, 7 steps) to 3.3 min (107 atoms, 18 steps) on 16 vCPUs (Intel Xeon), summing to 21 min.", "r²SCAN single point, 21 runs (107 atoms): from 31 s (4 k-points) to 98 s (12 k-points) on 16 vCPUs (Intel Xeon), summing to 26 min.", "r²SCAN single point, 2 runs (18 atoms): 13 s (24 k-points) and 20 s (72 k-points) on 4 vCPUs (Intel Xeon).", "Together these used 15 vCPU-hours.", "Its runs, timed or not, include those on the perfect crystal, but not any shared ones behind its element's energy."]}}